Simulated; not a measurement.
{"formula": "RbH3As4O12", "space_group": "P1", "property": "orbital make-up of the electronic states", "method": {"name": "r²SCAN, with Löwdin's projections of the states", "program": "our DFT code", "known_error": "In our tests on 61 crystals, our DFT code and VASP agreed within 0.05 eV on a centre and 1 point on a share nine times in ten, but another choice of orbitals often changes a share by 10 to 60% of itself, and typically moves a centre by 0.1 eV, or by 0.3 for an early metal's d and 0.7 for a metal's p."}, "notes": ["Our DFT code projects the states on free atoms' orbitals, made orthogonal by Löwdin's method, and our own script averages over energy, so counts and shares are approximate.", "A shell's centre is the mean energy of the middle 80% of its filled states, over all its element's atoms, and its marks are the means around their 10% and 90% points. Its count includes its share of the bonds, so a formally empty shell has one too.", "What a shell has below the lowest energy that is counted, as in the 2s bands of N, O and F, is left out, so its count can be short.", "Energies are from the valence-band top, and states are counted down to −12 eV, or −17 for Rb 4p and As 4s. A shell may have gaps between its marks, so its centre is a mean and needn't be a level. Weight in a distant band can pull a mark far out, and the centre too.", "The shares of the highest filled and the lowest empty state are means over any states that are degenerate with them. Those within 0.3 eV can differ, since a flatter band nearby can outweigh that state.", "The rest of the states lies in shells that aren't named, such as most elements' outer s, or in no orbital, as between the atoms. Most metals' empty p shells aren't projected on, so their neighbours' counts and shares take in part of that weight.", "These states are calculated without spin–orbit coupling, which would split Rb 4p.", "The remaining notes are on the crystal's structure and ground state.", "The gap in r²SCAN is typically 20 to 30% too narrow, by our tests."], "values": {"filled_shells": {"Rb 4p": {"electrons_per_atom": 6.0, "centre_eV": -7.36, "lower_mark_eV": -7.5, "upper_mark_eV": -7.0}, "H 1s": {"electrons_per_atom": 0.3, "centre_eV": -6.16, "lower_mark_eV": -9.4, "upper_mark_eV": -3.6}, "As 4s": {"electrons_per_atom": 0.6, "centre_eV": -9.4, "lower_mark_eV": -10.8, "upper_mark_eV": -5.9}, "As 4p": {"electrons_per_atom": 1.2, "centre_eV": -5.22, "lower_mark_eV": -7.8, "upper_mark_eV": -2.5}, "O 2p": {"electrons_per_atom": 4.9, "centre_eV": -2.48, "lower_mark_eV": -6.8, "upper_mark_eV": -0.4}}, "shares_within_0.3_eV_of_the_valence_band_top_percent": {"O 2p": 98, "the rest": 1}, "shares_within_0.3_eV_of_the_conduction_band_bottom_percent": {"As 4s": 34, "O 2p": 30, "H 1s": 3, "As 4p": 2, "the rest": 30}, "shares_of_the_highest_filled_state_percent": {"O 2p": 99, "the rest": 1}, "shares_of_the_lowest_empty_state_percent": {"As 4s": 33, "O 2p": 27, "H 1s": 3, "As 4p": 2, "the rest": 35}}, "structure": {"cell": {"a": 5.185, "b": 7.068, "c": 7.826, "alpha": 116.52, "beta": 94.66, "gamma": 95.34}, "sites": [["Rb", "1a", 0.0024, 0.0014, -0.0014], ["H", "1a", 0.4884, 0.0451, 0.7038], ["H", "1a", 0.506, 0.9439, 0.2956], ["H", "1a", 0.9766, 0.5196, 0.0199], ["As", "1a", 0.1476, 0.3575, 0.6896], ["As", "1a", 0.3971, 0.6832, 0.5677], ["As", "1a", 0.5955, 0.305, 0.4367], ["As", "1a", 0.8425, 0.6319, 0.3197], ["O", "1a", 0.0921, 0.3468, 0.8891], ["O", "1a", 0.1082, 0.7732, 0.4886], ["O", "1a", 0.2191, 0.6193, 0.7361], ["O", "1a", 0.3113, 0.4109, 0.3783], ["O", "1a", 0.4136, 0.2327, 0.6071], ["O", "1a", 0.498, 0.0473, 0.2448], ["O", "1a", 0.4942, 0.9428, 0.7562], ["O", "1a", 0.581, 0.7602, 0.3955], ["O", "1a", 0.6863, 0.5807, 0.622], ["O", "1a", 0.7751, 0.3697, 0.2637], ["O", "1a", 0.8882, 0.2178, 0.51], ["O", "1a", 0.8906, 0.649, 0.1163]], "relaxed_in": "r²SCAN", "starting_structure": "a calculated one from the Materials Project"}, "ground_state": {"method": "r²SCAN", "program": "our DFT code", "energy_above_hull_meV_per_atom": 0, "magnetic_order": "none"}, "notes_on_the_results": {"notes": ["The highest energy at which Rb 4p holds most of the states is −7.24 eV, with no empty range between that and the next filled states."]}, "run_times": {"this_property": ["Our DFT code, r²SCAN single point with density of states (20 atoms, 80 k-points, 792-point k-mesh for the density of states): 3.1 min on 16 vCPUs (Intel Xeon)."]}}